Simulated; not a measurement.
{"formula": "SrF2", "space_group": "Fm-3m", "property": "thermal expansion", "method": {"name": "the quasi-harmonic approximation to first order (Grüneisen's relation), by finite displacements in r²SCAN", "program": "The DFT code for the forces and stresses, with our own scripts for the phonons and their sums", "known_error": "In our test of r²SCAN on 31 insulators without moments, mostly simple and all bonded in three dimensions, the mean coefficient near 300 K was typically 9% from the measured one, and nine in ten were within 20%."}, "notes": ["The phonons are frozen waves at 5 special wavevectors, in supercells of up to 12 atoms, with the crystal pulled and pushed by up to 0.8%.", "The modes and the stiffness are kept as at 0 K, so above 300 K a real crystal's coefficient usually rises further than these do.", "The full quasi-harmonic approximation, which lets the crystal soften as it swells, tends to overshoot in insulators. Here the full approximation takes each frequency as a straight line in the strain. In our test on seven cubic crystals, a fifth to a third of its rise over the first-order value came from that simplification.", "In our test, a finer set of wavevectors typically moved the Grüneisen parameter of a group of modes by under 0.1, but by up to 0.4, and its mean frequency by up to 6%.", "The listed modes are at the volume of 0 K, and their Grüneisen parameters are for pressure from all sides. A single mode's is less sure than a group's, above all at a low frequency.", "Left out are defects, melting and other changes of phase, and any anharmonicity beyond the modes' shift with strain.", "A mean coefficient is over the directions, and at one temperature unless a range is named. The bulk moduli are Reuss's bound. Those at 0 and 300 K are the static lattice's at those temperatures' volumes, so they have only the softening that comes from swelling. The modes are grouped by frequency, and their Grüneisen parameters are weighted by heat capacity. Those, the thermal pressures and any compliances are at the volume of 0 K with zero-point motion, and the mean coefficient is the thermal pressure over three times the modulus there.", "Wavevectors q are in the reciprocal axes of the conventional cell.", "The remaining notes are on the crystal's structure and ground state.", "The gap of a halide in r²SCAN is typically 25 to 35% too narrow, by our tests."], "caution": "Some of these results are doubtful; see the notes after them.", "structure": {"cell": {"a": 5.791}, "sites": [["Sr", "4a", 0, 0, 0], ["F", "8c", 0.25, 0.25, 0.25]], "relaxed_in": "r²SCAN", "starting_structure": "a measured one from the Crystallography Open Database"}, "values": {"mean_linear_expansion_at_300_K_1e-6_per_K": 17.7, "mean_linear_expansion_by_temperature_1e-6_per_K": {"100 K": 9.4, "200 K": 15.8, "300 K": 17.7, "400 K": 18.5, "500 K": 18.9, "700 K": 19.2, "1000 K": 19.4, "1300 K": null}, "mean_linear_expansion_from_300_to_1000_K_1e-6_per_K": 19.0, "fully_quasi_harmonic_expansion_at_300_K_1e-6_per_K": 19.4, "mean_gruneisen_parameter_at_300_K": 1.66, "mean_frequency_by_third_of_the_modes_cm-1": {"lowest": 127, "middle": 215, "highest": 300}, "gruneisen_parameter_by_third_of_the_modes": {"lowest": 1.2, "middle": 2.2, "highest": 1.5}, "part_of_mean_expansion_by_third_of_the_modes_1e-6_per_K": {"lowest": 4.7, "middle": 8.0, "highest": 5.0}, "thermal_pressure_at_300_K_MPa_per_K": 3.8, "zero_point_swelling_percent_of_volume": 0.92, "volume_at_300_K_Å3_per_atom": 16.49, "density_at_300_K_g_per_cm3": 4.22, "static_bulk_modulus_GPa": 74, "bulk_modulus_at_0_K_GPa": 72, "bulk_modulus_at_300_K_GPa": 69, "heat_capacity_at_constant_pressure_at_300_K_J_per_K_mol_atoms": 23.3, "specific_heat_at_300_K_J_per_g_K": 0.555, "calculated_wavevectors": [{"at": "q = (1/4, 1/4, 1/4)", "percent_of_zone": 12.5, "modes_as_cm-1_and_gruneisen_parameter": [[66, 0.3], [66, 0.3], [124, 1.8], [224, 2.44], [224, 2.44], [274, 1.68], [274, 1.68], [274, 1.54], [358, 1.14]]}, {"at": "q = (1/2, 0, 0)", "percent_of_zone": 12.5, "modes_as_cm-1_and_gruneisen_parameter": [[78, 1.1], [78, 1.1], [142, 1.2], [207, 2.55], [207, 2.55], [235, 1.92], [285, 1.64], [285, 1.64], [371, 1.16]]}, {"at": "q = (3/4, 1/4, 1/4)", "percent_of_zone": 37.5, "modes_as_cm-1_and_gruneisen_parameter": [[109, 0.9], [133, 1.0], [177, 2.2], [198, 2.26], [210, 2.37], [215, 1.94], [275, 1.78], [285, 1.48], [340, 1.24]]}, {"at": "q = (1/2, 1/2, 0)", "percent_of_zone": 25.0, "modes_as_cm-1_and_gruneisen_parameter": [[98, 0.6], [119, 1.4], [166, 1.7], [199, 2.5], [237, 1.9], [242, 1.91], [250, 2.11], [292, 1.35], [337, 1.25]]}, {"at": "W", "percent_of_zone": 12.5, "modes_as_cm-1_and_gruneisen_parameter": [[133, 1.4], [168, 2.9], [170, 1.16], [170, 1.16], [180, 2.78], [244, 1.96], [244, 1.96], [301, 1.49], [336, 1.28]]}]}, "measured": ["The measured bulk modulus is 71.4 GPa, at 298 K, by ultrasonic pulse superposition, on a single crystal (Jones, thesis, 1976).", "The measured heat capacity is 23.33 J/(K·mol of atoms), at 298.15 K (quoted by the CRC Handbook of Chemistry and Physics, 2000).", "Measured: Grüneisen parameter 1.637 (fluorite, 295 K).", "Measured: Grüneisen parameter 1.62 (fluorite, thermal expansion data).", "Measured: bulk modulus 71.37 GPa (298 K, ultrasonic pulse superposition).", "Measured: bulk modulus 69.44 GPa (fluorite, 295 K, isothermal, ultrasonic pulse).", "Measured: bulk modulus 74 GPa.", "Measured: density 4.24 g/cm³ (fluorite).", "Measured: density 4.28 g/cm³ (single crystal).", "Measured: heat capacity 68.4 J/(mol K) (274 K).", "Measured: heat capacity 23.33 J/(K·mol of atoms) (298 K).", "Measured: heat capacity 69.9 J/(mol K), or 23.3 J/(K·mol of atoms) (295 K).", "Measured: linear thermal expansion coefficient 18.4 10⁻⁶/K (293 K).", "Measured: linear thermal expansion coefficient 17.5 10⁻⁶/K (270 K, interferometry).", "Measured: linear thermal expansion coefficient 18 10⁻⁶/K (fluorite, 300 K).", "Measured: volume 16.26 Å³/atom (diffraction)."], "ground_state": {"method": "r²SCAN", "program": "dft", "energy_above_hull_meV_per_atom": 0, "magnetic_order": "none"}, "notes_on_the_results": {"notes": ["The wavevectors were chosen by the learned potentials PET-OMAD and PET-MAD, which give 20.4 and 17.2 × 10⁻⁶/K for the mean coefficient at 300 K, on structures that the potentials relaxed and DFT didn't. In our tests such a set typically missed a denser one's mean coefficient by 1%, and one time in ten by 4%.", "By 1300 K its mean length has changed by over 1.7%, beyond which this first-order theory isn't trusted. At face value, and if the crystal stays solid, its mean coefficient is 19.4 × 10⁻⁶/K at 1300 K, which isn't counted as a result.", "No mode at these wavevectors has a negative Grüneisen parameter.", "In DFT the crystal has no imaginary mode at the wavevectors that were calculated for these numbers, near the volume that zero-point motion gives it. It is stable throughout the zone in the learned potentials PET-OMAD, PET-MAD and PET-OMat, on structures that the potentials relaxed and DFT didn't.", "A separate calculation of its harmonic spectrum, by frozen waves, found no imaginary mode at its own wavevectors."]}, "run_times": {"this_property": ["The learned potential PET-OMAD, relaxation, and quasi-harmonic phonons in supercells (3-atom unit cell): 26 s on 4 vCPUs (AMD EPYC).", "The learned potential PET-MAD, relaxation, and quasi-harmonic phonons in supercells (3-atom unit cell): 37 s on 4 vCPUs (AMD EPYC).", "The learned potential PET-OMat, relaxation, and quasi-harmonic phonons in supercells (3-atom unit cell): 30 s on 4 vCPUs (AMD EPYC).", "r²SCAN single point, 24 runs: from 5 s (3 atoms, 432 k-points) to 31 s (12 atoms, 60 k-points) on 4 vCPUs (Intel Xeon), summing to 5.7 min.", "Together these used 29 vCPU-minutes."]}}